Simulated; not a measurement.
{"formula": "Cu2GeS3", "space_group": "Imm2", "property": "barrier to an atom's migration", "of": {"atom": "Cu", "mechanism": "vacancy", "path": "the easiest"}, "method": {"name": "r²SCAN in a supercell, on paths from nudged elastic bands in the learned potential PET-MAD", "program": "The DFT code, with UPET 0.3.1 and ASE 3.30 for the paths", "known_error": "For vacancies in eight pure metals in our tests, plain r²SCAN missed measured barriers by 0.12 eV on average."}, "notes": ["The barrier is the least energy, above the lowest form of one isolated vacancy, at which the hops that were found join into an endless path. The energy to make the vacancy, its binding to other defects, and zero-point motion are left out.", "The supercell has 48 atoms and repeats every 9.2 Å, with the crystal's lattice held. The vacancy is neutral, since the crystal comes out as a metal. If the real one has a gap, its vacancy may be charged, and have another barrier.", "The potential's own figures and the size corrections come from structures that the learned potential PET-MAD relaxed and DFT didn't. The potential was trained on r²SCAN.", "Each energy has its own size correction, for the strain between the defect and its periodic copies, which the potential finds in a cell of 288 atoms.", "The search follows a limited number of forms and hops, and can miss a lower path.", "Fixed settings of the search for hops, unless a run says otherwise: BFGS relaxes the defect's forms to 0.015 eV/Å or for 150 steps, whichever comes first. Each hop is first relaxed halfway along, in up to 5 of the roomiest ways past the atoms in between. Only hops that may bear on a barrier, and a few more, get a band, by one of those ways. Another way gets one only if its middle lies below that band's top, so a lower way can be missed. A band starts with 5 to 9 images between its ends, and has springs of 1 eV/Å² and the improved tangent. FIRE moves it to 0.3 eV/Å or for 25 steps, and then, with its top image climbing and looser limits for the others, to 0.04 eV/Å or for 80 steps. A band that passes a resting place is split there. A top image that hasn't settled is then moved on its own, by BFGS. A hop is given up if its ends relax to other places, if over 0.12 eV/Å is left on its top image, or if an atom jumps over 2.2 Å between images. In a larger cell BFGS relaxes each form and saddle to 0.01 eV/Å or for 110 steps, with a saddle kept from moving along its band. Any band still running 120 minutes into the search is stopped, and so is any relaxation at 180 minutes.", "Fixed settings of DFT's correction of a hop: it takes up to 10 quasi-Newton steps, which start from the potential's force constants and move no atom over 0.2 Å. They end once the next is predicted to change the energy by under 0.02 eV, or 0.06 after the last that is allowed, and that change is added. A saddle whose first forces reach 0.15 eV/Å (rms) is also tested by a step off it, if any step is left.", "The remaining notes are on the crystal's structure and ground state.", "r²SCAN puts Cu's and Ag's filled d levels too high, so such a compound's gap is typically 0.6 to 1.1 eV too narrow, and can close."], "values": {"barrier_eV": 0.82, "path_crosses_the_crystal": "in the ac plane", "hops_calculated_in_DFT": [{"between": "two Cu sites", "length_Å": 3.73, "saddle_above_the_lowest_form_eV": 0.82}, {"between": "two Cu sites", "length_Å": 3.75, "direction": "along a", "saddle_above_the_lowest_form_eV": 0.92}], "neighbours_of_the_moving_atom": {"at_the_limiting_saddle": "2 S at 2.19 to 2.29 Å, 3 more S at 2.58 to 3.09 Å and 2 Ge at 3.17 to 3.60 Å", "nearest_other_atom_there": "Cu at 2.52 Å", "nearest_S_there_had_they_not_moved": "2.00 to 2.29 Å", "nearest_S_when_it_is_on_its_lattice_site": "4 at 2.28 Å"}, "size_correction_in_the_barrier_eV": -0.02, "by_the_learned_potential_alone": {"barrier_eV": 0.81, "energies_along_the_limiting_hop_without_size_correction_eV": [0.01, 0.21, 0.56, 0.83, 0.79, 0.67, 0.37, 0.14, 0.0], "limiting_hop_bows_by_Å": 0.9}}, "structure": {"cell": {"a": 3.748, "b": 11.105, "c": 5.277}, "sites": [["Cu", "4d", 0, 0.3334, 0], ["Ge", "2a", 0, 0, 0.0304], ["S", "2b", 0, 0.5, 0.2591], ["S", "4d", 0, 0.1678, 0.2562]], "relaxed_in": "r²SCAN", "starting_structure": "a calculated one from the Materials Project"}, "ground_state": {"method": "r²SCAN", "program": "dft", "energy_above_hull_meV_per_atom": 11, "magnetic_order": "none"}, "notes_on_the_results": {"notes": ["For the lowest vacancy and the other saddle, DFT's energy is that of a structure which the potential relaxed and DFT didn't, since DFT's forces on it were already small.", "On the potential's vacancy and saddle, r²SCAN found forces of 0.07 eV/Å (rms). Relaxing the saddle in r²SCAN moved atoms by up to 0.11 Å. That took 1 step for the saddle.", "Of 5 candidate hops, the potential has a finished band for each. With no correction for the cell's size, it has the limiting hop's top at 0.83 eV. The lowest hops that this calculation left to the potential are one of 3.70 Å along b, with its top at 1.05 eV; one of 5.27 Å in the ab plane, at 1.46 eV; one of 5.28 Å along c, at 1.47 eV.", "Joining hops into one network in all three directions takes 1.07 eV, by a calculation that rests partly on structures which only the potential relaxed.", "In the supercell the potential has 0.83 eV for the saddle that limits its own easiest path, and on the same structures, with no atom moved, a second potential, PET-OMat, has 0.82 eV."]}, "run_times": {"this_property": ["The learned potential PET-MAD, relaxations and nudged elastic bands for a vacancy's hops, then single points of the smaller cell in PET-OMat (47 atoms, at least 5 paths, minima and saddles relaxed again with 287 atoms): 2.7 min on 16 vCPUs (AMD EPYC).", "The learned potential PET-MAD, finite-difference Hessian to precondition DFT's steps, 3 runs (47 atoms): 27 to 32 s each on 4 vCPUs (AMD EPYC), summing to 87 s.", "r²SCAN single point, 4 runs (47 atoms, 60 k-points): 57 to 88 s each on 16 vCPUs (AMD EPYC), summing to 4.7 min.", "Together these used 2.1 vCPU-hours."]}}